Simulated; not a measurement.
{"formula": "YMn6Sn6", "space_group": "P6/mmm", "property": "magnetic ground state among collinear orders", "method": {"name": "r²SCAN", "program": "dft", "known_error": "On metals of V to Ni other than oxides and halides in our tests, it told rightly whether a magnet has a net moment or is an antiferromagnet in 82 of 96, made strong magnets' net moments 14% too large on average, and gave moments to 13 of 22 that have no magnetic order. Its competing phases and elements may have used one too. Put on one zero, their energies agreed within 0.13 meV per atom in nine of ten, but about one magnetic run in fifty ended in another state."}, "notes": ["The moments are spins alone, and a site's is that within a sphere whose radius is about 0.4 of its atom's shortest bond.", "A label such as Sn1 counts that element's sites, in the structure's order.", "The values with spin–orbit coupling rest on a further run, with no atom moved and the spins started along c. All the others leave it out.", "Moments that are too large can reverse the polarisation's sign, as they do in iron.", "In our tests r²SCAN made most magnetic metals' net moments too large, a few by over half. A weak moment can be several times too large, and even a large one may not be real.", "r²SCAN's large moments on Mn made several metals' volumes over 5% too large in our tests."], "caution": "Some of these results are doubtful; see the notes after them.", "values": {"magnetic_order": "ferromagnetic", "kind_of_order_is_decided_in_this_method": false, "net_moment_μB_per_formula_unit": 20.81, "magnetisation_T": 0.95, "site_moments_μB": {"Y": -0.23, "Mn": 3.73, "Sn1": -0.13, "Sn2": -0.11, "Sn3": -0.14}, "spin_polarisation_at_fermi_level_percent": -39, "with_spin_orbit": {"sizes_of_spin_moments_μB": {"Y": 0.25, "Mn": 3.71}, "net_spin_moment_μB_per_formula_unit": 20.54}, "without_it_on_the_same_k_points": {"sizes_of_spin_moments_μB": {"Y": 0.25, "Mn": 3.71}, "net_spin_moment_μB_per_formula_unit": 20.54}, "list_of_orders": [{"order": "parallel spins", "energy_meV_per_magnetic_atom": 0}, {"order": "spins opposed in none of the Mn–Mn pairs at 2.84 Å, all at 4.52 Å and none at 4.63 Å", "energy_meV_per_magnetic_atom": 2.1}, {"order": "spins opposed in 1/3 of the Mn–Mn pairs at 2.84 Å, 2/3 at 4.52 Å and 1/3 at 4.63 Å", "energy_meV_per_magnetic_atom": 7.9}, {"order": "spins opposed in none of the Mn–Mn pairs at 2.84 Å, all at 4.52 Å and all at 4.63 Å", "energy_meV_per_magnetic_atom": 23}]}, "measured": ["The measured magnetic order is antiferromagnetic, in a double flat spiral, at 2 K, by neutron diffraction, on a single crystal (Neubauer et al., arXiv:2007.12154, 2020).", "The measured ordered moment of its Mn atoms is about 2.15 μB, at 2 K, by neutron diffraction (Venturini et al., Journal of Alloys and Compounds, 1996).", "A real order can be non-collinear, or repeat over a longer distance than any of the few arrangements that are calculated.", "An ordered moment that is measured by neutrons includes the orbital part, and in an antiferromagnet is lowered by zero-point fluctuations of the spins, while a calculated one is the spin within a sphere.", "Measured: ordered moment 2.26 μB (single crystal, for Mn, 3 K, saturation magnetization per Mn).", "Measured: ordered moment 2.25 μB (for Mn, 2 K, neutron diffraction)."], "structure": {"cell": {"a": 5.682, "c": 9.142}, "sites": [["Y", "1a", 0, 0, 0], ["Mn", "6i", 0.5, 0, 0.247], ["Sn", "2c", "1/3", "2/3", 0], ["Sn", "2d", "1/3", "2/3", 0.5], ["Sn", "2e", 0, 0, 0.3358]], "relaxed_in": "r²SCAN", "starting_structure": "a calculated one from the Materials Project"}, "ground_state": {"method": "r²SCAN", "program": "dft", "energy_above_hull_meV_per_atom": 4}, "notes_on_the_results": {"notes": ["By their coarse meshes of k-points, the list's energies can be several meV off.", "The polarisation is averaged over about 0.1 eV, and is negative since it favours the minority spin.", "The magnetic order is undecided, since the lowest states are too close to rank with confidence. One of them has opposed spins and no net moment, and the values are for another.", "No state is clearly lower than this one, of those found from 14 collinear starts. The list's distances and energies, per Mn, are from rougher runs with fewer k-points, on the structure relaxed from parallel spins. With the two compared states relaxed and with the full k-points, the best other state lies 0.1 meV per Mn lower. That is so slight that parallel spins are shown by convention. The best other state turns over less often than the simplest orders do, as with two layers up and two down. Against parallel spins, one of the simplest lies at +22 meV per Mn with the full k-points, and any that had only a rougher run may lie lower. The list leaves out further states, from +24 up."]}}